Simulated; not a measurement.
{"formula": "Ru9Zn7Sb8", "space_group": "Fm-3m", "property": "dilute substitutional solute", "of": {"solute": "Al"}, "method": {"name": "r²SCAN supercell, relaxed in a fixed cell and corrected for its strain", "program": "dft", "known_error": "In pure non-magnetic metals, plain r²SCAN missed 22 measured heats of solution by 0.13 eV on average and up to 0.5, 32 changes of volume by 0.6 Å³ and up to 3.8, with transition metals' the worst, and 18 bindings with a vacancy by 0.07 eV and up to 0.2, and all three heats at saturation were 0.3 to 0.7 eV too high; no compound was checked."}, "notes": ["One atom of Al took the place of one of Zn or Ru or Sb in a supercell of 96 atoms that repeats every 11.9 Å, and the atoms were relaxed in the fixed cell. Each of six unlike sites was calculated.", "An element's sites are numbered in the order in which the structure lists them.", "The values leave out spin–orbit coupling."], "values": {"replaces": "Zn", "site": ["Zn", "4b", 0.5, 0.5, 0.5], "heat_of_solution_from_its_element_eV": -1.22, "chemical_potential_of_the_replaced_atom_for_that_heat_from_its_element_eV": -0.28, "heat_of_solution_at_saturation_eV": 0.17, "change_of_volume_Å3_per_solute_atom": 0.7}, "structure": {"cell": {"a": 11.904}, "sites": [["Ru", "4a", 0, 0, 0], ["Ru", "32f", 0.3765, 0.3765, 0.3765], ["Zn", "4b", 0.5, 0.5, 0.5], ["Zn", "24d", 0, 0.25, 0.25], ["Sb", "8c", 0.25, 0.25, 0.25], ["Sb", "24e", 0.2263, 0, 0]], "relaxed_in": "r²SCAN", "starting_structure": "a measured one from the Crystallography Open Database"}, "ground_state": {"method": "r²SCAN", "program": "dft", "energy_above_hull_meV_per_atom": 0, "magnetic_order": "none"}, "notes_on_the_results": {"notes": ["Its heat of solution on Zn1 is −1.22 eV, counted from fcc Al (space group Fm-3m), so dissolving it gives off heat. That is for the growth of the host that favours the solute most, with a chemical potential, counted from the element at 0 K, of −0.28 eV for Zn, in equilibrium with elemental Ru and solid RuSb₂ from the Materials Project. The heat would be −1.09 eV on Zn2, −0.75 eV on Ru2, 0.00 eV on Sb1, 0.58 eV on Sb2 and 1.03 eV on Ru1, in the growth that favours each. So those differences needn't be site preferences. The Al prefers the site of Zn1 to that of Ru2 by 0.59 eV where the host is grown poorest in Zn, the site of Zn1 to that of Ru2 by 0.39 eV where it is poorest in Ru, and the site of Zn1 to that of Ru2 by 0.55 eV where it is poorest in Sb. At saturation the heat on Zn1 is 0.17 eV, with chemical potentials, counted from the elements at 0 K, of −1.31 eV for Al and −0.19 eV for Zn, in equilibrium with solid RuSb₂ from the Materials Project, solid RuZn₃ from the Materials Project and solid RuAl from the Materials Project. The higher the heat at saturation, the less dissolves.", "With the Al on Zn1, relaxing moves the nearest atoms: 8 Ru by under 0.01 Å. The Al stays on the site, and as nearest neighbours has 8 Ru at 2.54 Å. By the cell's stress and the host's bulk modulus, each atom of Al would swell the crystal by 0.7 Å³, or 4% of a mean atom's volume. This state has no moments, and no run started with one on the solute.", "On Zn2 the Al would change the volume by −0.1 Å³, and has 4 Ru at 2.55 Å and 6 Sb at 3.01 Å. On Ru2 it would change the volume by +5.2 Å³, and has 4 Zn at 2.51 to 2.71 Å, 3 Ru at 2.62 Å and 4 Sb at 2.85 to 2.91 Å. On Sb1 it would change the volume by −4.7 Å³, and has 4 Ru at 2.60 Å and 6 Zn at 2.90 Å. On Sb2 it would change the volume by −4.0 Å³, and has 5 Ru at 2.70 to 2.77 Å and 5 Zn at 2.82 to 3.16 Å.", "No site between the atoms was calculated. Each cell was relaxed again after the Al had been pushed 0.3 Å off its place, so that no symmetry could hold it. That gained no more than 0.02 eV. A lower form may still have been missed. Zero-point motion and the entropy of vibrations are left out."]}, "run_times": {"this_property": ["Choice of a supercell: 2 s on 16 vCPUs (AMD EPYC).", "r²SCAN single point, 15 runs: from 12 s (24 atoms, 500 k-points) to 6.4 min (96 atoms, 5×5×5 k-mesh) on 16 vCPUs, summing to 37 min.", "r²SCAN relaxation in a fixed cell, 18 runs (96 atoms, 3×3×3 k-mesh): from 39 s (3 steps) to 9.3 min (6 steps) on 16 vCPUs, summing to 60 min.", "Together these used 26 vCPU-hours.", "Its runs, timed or not, include those on the perfect crystal, but not any shared ones behind its elements' energies and its competing phases."]}}